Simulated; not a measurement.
{"formula": "Ba3Rh2Zn4", "space_group": "C2/m", "property": "orbital make-up of the electronic states", "method": {"name": "r²SCAN, with Löwdin's projections of the states", "program": "our DFT code", "known_error": "In our tests on 61 crystals, our DFT code and VASP agreed within 0.05 eV on a centre and 1 point on a share nine times in ten, but another choice of orbitals often changes a share by 10 to 60% of itself, and typically moves a centre by 0.1 eV, or by 0.3 for an early metal's d and 0.7 for a metal's p."}, "notes": ["Our DFT code projects the states on free atoms' orbitals, made orthogonal by Löwdin's method, and our own script averages over energy, so counts and shares are approximate.", "A shell's centre is the mean energy of the middle 80% of its filled states, over all its element's atoms, and its marks are the means around their 10% and 90% points. Its count includes its share of the bonds, so a formally empty shell has one too.", "In our tests against measurement (in arXiv:1505.05245 and arXiv:2007.11150), r²SCAN put the d states of Zn and Cd 1.6 to 3.2 eV too high.", "Energies are from the Fermi level, and states are counted down to −12 eV, or −17 for Ba 5p and Zn 3d. A shell may have gaps between its marks, so its centre is a mean and needn't be a level. Weight in a distant band can pull a mark far out, and the centre too.", "Densities of states are of both spins, and are converged to about 5%, except beside narrow peaks and in dips. Those at the Fermi level are averaged over about 0.1 eV, so beside a steep edge they take in its tail.", "The rest of the states lies in shells that aren't named, such as most elements' outer s, or in no orbital, as between the atoms. Most metals' empty p shells aren't projected on, so their neighbours' counts and shares take in part of that weight.", "The empty d shell of Ba is projected on for the shares, and not for the counts.", "The d shell of Ba is wide enough to take in part of the neighbours' states, so its weight at the Fermi level can be too high.", "These states are calculated without spin–orbit coupling, which would split Ba 5p."], "values": {"filled_shells": {"Ba 5p": {"electrons_per_atom": 6.0, "centre_eV": -13.89, "lower_mark_eV": -14.3, "upper_mark_eV": -13.6}, "Rh 4d": {"electrons_per_atom": 9.0, "centre_eV": -1.74, "lower_mark_eV": -3.0, "upper_mark_eV": -1.0}, "Zn 3d": {"electrons_per_atom": 10.0, "centre_eV": -7.25, "lower_mark_eV": -7.6, "upper_mark_eV": -7.0}}, "states_at_the_fermi_level_per_eV_per_atom": 0.53, "mean_states_per_eV_per_atom_in_ranges_from_the_fermi_level": {"−1.5 to 0 eV": 0.75, "−0.3 to 0 eV": 0.52, "0 to 0.3 eV": 0.57, "0 to 1.5 eV": 0.72}, "shares_at_the_fermi_level_percent": {"Ba 5d": 47, "Rh 4d": 17, "Zn 3d": 1, "the rest": 35}, "states_at_the_fermi_level_per_eV_per_atom_of_its_element": {"Ba 5d": 0.75, "Rh 4d": 0.41, "Zn 3d": 0.008}}, "structure": {"cell": {"a": 11.93, "b": 4.412, "c": 9.523, "beta": 110.74}, "sites": [["Ba", "2a", 0, 0, 0], ["Ba", "4i", 0.3889, 0, 0.3141], ["Rh", "4i", 0.3202, 0, 0.6941], ["Zn", "4i", 0.1622, 0, 0.4261], ["Zn", "4i", 0.274, 0, 0.9294]], "relaxed_in": "r²SCAN", "starting_structure": "a calculated one from the Alexandria database"}, "ground_state": {"method": "r²SCAN", "program": "our DFT code", "energy_above_hull_meV_per_atom": 93, "magnetic_order": "none"}, "notes_on_the_results": {"notes": ["Within 1.5 eV of the Fermi level the density of states, per eV and atom and averaged over about 0.1 eV, is highest (2.14) at the lower end of that range. Within 1.5 eV of the Fermi level it is lowest (0.44) at −0.80 eV."]}, "run_times": {"this_property": ["Our DFT code, r²SCAN single point with density of states, 2 runs (9 atoms, 324 k-points, 2,048-point k-mesh for the density of states): 84 s to 2.0 min each on 16 vCPUs (Intel Xeon).", "Of these, the runs added for the analysis of the shells (methods run: r²SCAN) used 22 vCPU-minutes.", "Of these, the runs added for the analysis of the Fermi level (methods run: r²SCAN) used 32 vCPU-minutes.", "A calculation may also rest on runs that weren't added for it."]}}